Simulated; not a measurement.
{"formula": "CoFeO(PO4)", "space_group": "Pnma", "property": "infrared spectrum", "method": {"name": "r²SCAN+U (U = 2.3 eV on Co and 2.5 eV on Fe), from the harmonic vibrations at Γ and the Born charges, with those charges from Berry phases, and with the electronic permittivity in HSE06", "program": "dft", "known_error": "In our tests of r²SCAN on 200 measured infrared and Raman lines of 41 crystals, half of the frequencies were within 1.6% and nine in ten within 7%, soft ones worst, but no intensity was compared with a measurement; none of those tests was on a magnet."}, "notes": ["In our tests HSE06's electronic permittivity was 5% below the measured one in MnO, and 7 to 25% below PBEsol+U's in four oxides.", "By symmetry, the optical modes are 13Ag + 8B1g + 13B2g + 8B3g, seen in Raman spectra alone; 15B1u + 10B2u + 15B3u, seen in infrared spectra alone; and 11Au, seen in neither.", "Only a few kinds of bond are examined in naming a mode's motion, so it may also stretch others.", "The lines are at their harmonic, transverse frequencies. Stability away from Γ wasn't calculated. Intensities are areas, averaged over directions and for a mole of the formula as it's written. A relative one has the largest as 100, and is null where symmetry forbids the line. Brackets give the direction of the field that is absorbed. Only the main shares of the kinetic energy are given.", "The remaining notes are on the crystal's structure and ground state.", "In our tests on oxides, the gap in r²SCAN with a U missed measured ones by 0.5 eV on average, and was about as often too wide as too narrow.", "r²SCAN+U can choose the wrong magnetic order, or give one to a crystal that really has none."], "values": {"infrared_active_lines": 40, "strongest_line_cm-1": 1003, "its_intensity_km_per_mol": 1317, "total_intensity_km_per_mol": 7394, "highest_polar_longitudinal_frequency_cm-1": 1188, "lines": [{"frequency_cm-1": 92, "symmetry": "B3u (∥ a)", "relative_intensity": 0, "raman_active": false, "kinetic_energy": "Fe 44%, O 25%, Co 19%"}, {"frequency_cm-1": 104, "symmetry": "Au", "relative_intensity": null, "raman_active": false, "kinetic_energy": "O 55%, Fe 23%, Co 17%"}, {"frequency_cm-1": 105, "symmetry": "B3g", "relative_intensity": null, "raman_active": true, "kinetic_energy": "O 91%", "motion": "turns PO₄ groups"}, {"frequency_cm-1": 109, "symmetry": "B1u (∥ c)", "relative_intensity": 0, "raman_active": false, "kinetic_energy": "Co 47%, Fe 25%, O 20%"}, {"frequency_cm-1": 116, "symmetry": "Ag", "relative_intensity": null, "raman_active": true, "kinetic_energy": "Fe 43%, O 38%, P 19%"}, {"frequency_cm-1": 132, "symmetry": "B2g", "relative_intensity": null, "raman_active": true, "kinetic_energy": "O 53%, Fe 43%"}, {"frequency_cm-1": 140, "symmetry": "B1g", "relative_intensity": null, "raman_active": true, "kinetic_energy": "O 54%, Fe 43%"}, {"frequency_cm-1": 144, "symmetry": "Au", "relative_intensity": null, "raman_active": false, "kinetic_energy": "Co 79%"}, {"frequency_cm-1": 147, "symmetry": "B2u (∥ b)", "relative_intensity": 0, "raman_active": false, "kinetic_energy": "Co 88%"}, {"frequency_cm-1": 151, "symmetry": "B1g", "relative_intensity": null, "raman_active": true, "kinetic_energy": "O 71%, P 16%"}, {"frequency_cm-1": 155, "symmetry": "B2u (∥ b)", "relative_intensity": 0, "raman_active": false, "kinetic_energy": "Co 65%, Fe 18%, O 16%"}, {"frequency_cm-1": 156, "symmetry": "B3g", "relative_intensity": null, "raman_active": true, "kinetic_energy": "Fe 60%, O 27%"}, {"frequency_cm-1": 157, "symmetry": "B1u (∥ c)", "relative_intensity": 1, "raman_active": false, "kinetic_energy": "O 59%, Co 30%", "motion": "turns PO₄ groups"}, {"frequency_cm-1": 158, "symmetry": "Au", "relative_intensity": null, "raman_active": false, "kinetic_energy": "Co 73%, O 25%"}, {"frequency_cm-1": 171, "symmetry": "Au", "relative_intensity": null, "raman_active": false, "kinetic_energy": "Co 39%, O 33%, Fe 27%"}, {"frequency_cm-1": 179, "symmetry": "Ag", "relative_intensity": null, "raman_active": true, "kinetic_energy": "Fe 75%, O 22%"}, {"frequency_cm-1": 185, "symmetry": "B2u (∥ b)", "relative_intensity": 2, "raman_active": false, "kinetic_energy": "O 66%, Co 27%"}, {"frequency_cm-1": 197, "symmetry": "B2g", "relative_intensity": null, "raman_active": true, "kinetic_energy": "O 74%, P 23%", "motion": "shifts PO₄ groups"}, {"frequency_cm-1": 197, "symmetry": "B1u (∥ c)", "relative_intensity": 0, "raman_active": false, "kinetic_energy": "Co 54%, O 26%"}, {"frequency_cm-1": 199, "symmetry": "Ag", "relative_intensity": null, "raman_active": true, "kinetic_energy": "O 52%, Fe 37%"}, {"frequency_cm-1": 200, "symmetry": "B3u (∥ a)", "relative_intensity": 8, "raman_active": false, "kinetic_energy": "Co 75%, O 21%"}, {"frequency_cm-1": 202, "symmetry": "Au", "relative_intensity": null, "raman_active": false, "kinetic_energy": "Co 47%, O 33%"}, {"frequency_cm-1": 207, "symmetry": "B3u (∥ a)", "relative_intensity": 0, "raman_active": false, "kinetic_energy": "O 39%, Co 33%, Fe 27%"}, {"frequency_cm-1": 210, "symmetry": "B1u (∥ c)", "relative_intensity": 0, "raman_active": false, "kinetic_energy": "Co 43%, O 38%"}, {"frequency_cm-1": 210, "symmetry": "B3u (∥ a)", "relative_intensity": 18, "raman_active": false, "kinetic_energy": "Fe 50%, O 34%"}, {"frequency_cm-1": 237, "symmetry": "B2u (∥ b)", "relative_intensity": 0, "raman_active": false, "kinetic_energy": "Co 58%, O 24%"}, {"frequency_cm-1": 241, "symmetry": "B2g", "relative_intensity": null, "raman_active": true, "kinetic_energy": "O 70%, P 22%", "motion": "shifts PO₄ groups"}, {"frequency_cm-1": 248, "symmetry": "Ag", "relative_intensity": null, "raman_active": true, "kinetic_energy": "O 75%, P 18%"}, {"frequency_cm-1": 251, "symmetry": "B3g", "relative_intensity": null, "raman_active": true, "kinetic_energy": "O 88%", "motion": "turns PO₄ groups"}, {"frequency_cm-1": 263, "symmetry": "B3u (∥ a)", "relative_intensity": 0, "raman_active": false, "kinetic_energy": "Co 69%, O 30%"}, {"frequency_cm-1": 271, "symmetry": "B1g", "relative_intensity": null, "raman_active": true, "kinetic_energy": "O 78%, Fe 19%"}, {"frequency_cm-1": 285, "symmetry": "B3u (∥ a)", "relative_intensity": 10, "raman_active": false, "kinetic_energy": "Co 52%, O 35%"}, {"frequency_cm-1": 291, "symmetry": "B2g", "relative_intensity": null, "raman_active": true, "kinetic_energy": "Fe 77%, O 22%"}, {"frequency_cm-1": 297, "symmetry": "Au", "relative_intensity": null, "raman_active": false, "kinetic_energy": "O 60%, Co 25%"}, {"frequency_cm-1": 298, "symmetry": "B1u (∥ c)", "relative_intensity": 26, "raman_active": false, "kinetic_energy": "Co 48%, O 38%"}, {"frequency_cm-1": 298, "symmetry": "Ag", "relative_intensity": null, "raman_active": true, "kinetic_energy": "O 75%, Fe 19%"}, {"frequency_cm-1": 306, "symmetry": "B2g", "relative_intensity": null, "raman_active": true, "kinetic_energy": "Fe 46%, O 46%"}, {"frequency_cm-1": 307, "symmetry": "B2u (∥ b)", "relative_intensity": 16, "raman_active": false, "kinetic_energy": "O 66%, Co 21%"}, {"frequency_cm-1": 309, "symmetry": "B3u (∥ a)", "relative_intensity": 0, "raman_active": false, "kinetic_energy": "O 50%, Fe 27%, P 17%"}, {"frequency_cm-1": 325, "symmetry": "B1u (∥ c)", "relative_intensity": 6, "raman_active": false, "kinetic_energy": "O 42%, Fe 39%, Co 17%"}, {"frequency_cm-1": 335, "symmetry": "B2u (∥ b)", "relative_intensity": 28, "raman_active": false, "kinetic_energy": "O 84%"}, {"frequency_cm-1": 344, "symmetry": "B3g", "relative_intensity": null, "raman_active": true, "kinetic_energy": "O 97%"}, {"frequency_cm-1": 348, "symmetry": "Ag", "relative_intensity": null, "raman_active": true, "kinetic_energy": "O 90%"}, {"frequency_cm-1": 352, "symmetry": "B3u (∥ a)", "relative_intensity": 0, "raman_active": false, "kinetic_energy": "O 89%"}, {"frequency_cm-1": 356, "symmetry": "B1u (∥ c)", "relative_intensity": 2, "raman_active": false, "kinetic_energy": "Fe 64%, Co 27%"}, {"frequency_cm-1": 361, "symmetry": "Au", "relative_intensity": null, "raman_active": false, "kinetic_energy": "O 83%", "motion": "turns PO₄ groups"}, {"frequency_cm-1": 365, "symmetry": "B3g", "relative_intensity": null, "raman_active": true, "kinetic_energy": "O 69%, Fe 24%", "motion": "stretches Fe–O"}, {"frequency_cm-1": 372, "symmetry": "B1u (∥ c)", "relative_intensity": 25, "raman_active": false, "kinetic_energy": "O 87%"}, {"frequency_cm-1": 374, "symmetry": "B2g", "relative_intensity": null, "raman_active": true, "kinetic_energy": "O 91%"}, {"frequency_cm-1": 375, "symmetry": "B1g", "relative_intensity": null, "raman_active": true, "kinetic_energy": "O 77%, Fe 19%", "motion": "turns PO₄ groups"}, {"frequency_cm-1": 386, "symmetry": "Au", "relative_intensity": null, "raman_active": false, "kinetic_energy": "O 77%"}, {"frequency_cm-1": 393, "symmetry": "B2u (∥ b)", "relative_intensity": 12, "raman_active": false, "kinetic_energy": "O 82%", "motion": "bends PO₄ groups"}, {"frequency_cm-1": 395, "symmetry": "B1g", "relative_intensity": null, "raman_active": true, "kinetic_energy": "O 97%", "motion": "bends PO₄ groups"}, {"frequency_cm-1": 417, "symmetry": "B2u (∥ b)", "relative_intensity": 8, "raman_active": false, "kinetic_energy": "O 91%"}, {"frequency_cm-1": 417, "symmetry": "B1g", "relative_intensity": null, "raman_active": true, "kinetic_energy": "O 92%"}, {"frequency_cm-1": 439, "symmetry": "Au", "relative_intensity": null, "raman_active": false, "kinetic_energy": "O 92%"}, {"frequency_cm-1": 446, "symmetry": "Ag", "relative_intensity": null, "raman_active": true, "kinetic_energy": "O 96%", "motion": "bends PO₄ groups"}, {"frequency_cm-1": 454, "symmetry": "B3g", "relative_intensity": null, "raman_active": true, "kinetic_energy": "O 96%"}, {"frequency_cm-1": 465, "symmetry": "B1u (∥ c)", "relative_intensity": 0, "raman_active": false, "kinetic_energy": "O 94%", "motion": "bends PO₄ groups"}, {"frequency_cm-1": 468, "symmetry": "B2g", "relative_intensity": null, "raman_active": true, "kinetic_energy": "O 87%", "motion": "bends PO₄ groups"}, {"frequency_cm-1": 477, "symmetry": "B3u (∥ a)", "relative_intensity": 23, "raman_active": false, "kinetic_energy": "O 92%", "motion": "bends PO₄ groups"}, {"frequency_cm-1": 544, "symmetry": "Ag", "relative_intensity": null, "raman_active": true, "kinetic_energy": "O 83%", "motion": "stretches Fe–O"}, {"frequency_cm-1": 569, "symmetry": "B3u (∥ a)", "relative_intensity": 2, "raman_active": false, "kinetic_energy": "O 61%, P 33%", "motion": "bends PO₄ groups"}, {"frequency_cm-1": 574, "symmetry": "Au", "relative_intensity": null, "raman_active": false, "kinetic_energy": "O 67%, P 27%", "motion": "bends PO₄ groups"}, {"frequency_cm-1": 582, "symmetry": "B2u (∥ b)", "relative_intensity": 7, "raman_active": false, "kinetic_energy": "O 64%, P 29%", "motion": "bends PO₄ groups"}, {"frequency_cm-1": 582, "symmetry": "B1g", "relative_intensity": null, "raman_active": true, "kinetic_energy": "O 73%, P 24%", "motion": "bends PO₄ groups"}, {"frequency_cm-1": 584, "symmetry": "B3u (∥ a)", "relative_intensity": 47, "raman_active": false, "kinetic_energy": "O 91%", "motion": "stretches Fe–O"}, {"frequency_cm-1": 585, "symmetry": "Ag", "relative_intensity": null, "raman_active": true, "kinetic_energy": "O 66%, P 28%", "motion": "bends PO₄ groups"}, {"frequency_cm-1": 586, "symmetry": "B3g", "relative_intensity": null, "raman_active": true, "kinetic_energy": "O 71%, P 28%", "motion": "bends PO₄ groups"}, {"frequency_cm-1": 587, "symmetry": "B1u (∥ c)", "relative_intensity": 2, "raman_active": false, "kinetic_energy": "O 73%, P 22%", "motion": "bends PO₄ groups"}, {"frequency_cm-1": 596, "symmetry": "B2g", "relative_intensity": null, "raman_active": true, "kinetic_energy": "O 90%", "motion": "stretches Fe–O"}, {"frequency_cm-1": 604, "symmetry": "B2g", "relative_intensity": null, "raman_active": true, "kinetic_energy": "O 66%, P 29%", "motion": "bends PO₄ groups"}, {"frequency_cm-1": 605, "symmetry": "B1u (∥ c)", "relative_intensity": 11, "raman_active": false, "kinetic_energy": "O 76%, P 22%", "motion": "bends PO₄ groups"}, {"frequency_cm-1": 611, "symmetry": "B3u (∥ a)", "relative_intensity": 17, "raman_active": false, "kinetic_energy": "O 75%, P 22%", "motion": "bends PO₄ groups"}, {"frequency_cm-1": 615, "symmetry": "Ag", "relative_intensity": null, "raman_active": true, "kinetic_energy": "O 80%, P 19%", "motion": "bends PO₄ groups"}, {"frequency_cm-1": 626, "symmetry": "B1u (∥ c)", "relative_intensity": 0, "raman_active": false, "kinetic_energy": "O 84%", "motion": "stretches Fe–O"}, {"frequency_cm-1": 633, "symmetry": "B2g", "relative_intensity": null, "raman_active": true, "kinetic_energy": "O 80%, P 17%", "motion": "stretches Fe–O"}, {"frequency_cm-1": 976, "symmetry": "B3u (∥ a)", "relative_intensity": 24, "raman_active": false, "kinetic_energy": "O 85%", "motion": "stretches P–O"}, {"frequency_cm-1": 979, "symmetry": "Ag", "relative_intensity": null, "raman_active": true, "kinetic_energy": "O 63%, P 36%", "motion": "stretches P–O antisymmetrically"}, {"frequency_cm-1": 981, "symmetry": "B2g", "relative_intensity": null, "raman_active": true, "kinetic_energy": "O 92%", "motion": "stretches P–O"}, {"frequency_cm-1": 983, "symmetry": "B1u (∥ c)", "relative_intensity": 19, "raman_active": false, "kinetic_energy": "O 77%, P 23%", "motion": "stretches P–O"}, {"frequency_cm-1": 1000, "symmetry": "Au", "relative_intensity": null, "raman_active": false, "kinetic_energy": "O 61%, P 39%", "motion": "stretches P–O antisymmetrically"}, {"frequency_cm-1": 1003, "symmetry": "B2u (∥ b)", "relative_intensity": 100, "raman_active": false, "kinetic_energy": "O 61%, P 39%", "motion": "stretches P–O antisymmetrically"}, {"frequency_cm-1": 1003, "symmetry": "Ag", "relative_intensity": null, "raman_active": true, "kinetic_energy": "O 91%", "motion": "stretches P–O"}, {"frequency_cm-1": 1004, "symmetry": "B1u (∥ c)", "relative_intensity": 34, "raman_active": false, "kinetic_energy": "O 78%, P 21%", "motion": "stretches P–O"}, {"frequency_cm-1": 1006, "symmetry": "B3g", "relative_intensity": null, "raman_active": true, "kinetic_energy": "O 61%, P 39%", "motion": "stretches P–O antisymmetrically"}, {"frequency_cm-1": 1016, "symmetry": "B1g", "relative_intensity": null, "raman_active": true, "kinetic_energy": "O 59%, P 40%", "motion": "stretches P–O antisymmetrically"}, {"frequency_cm-1": 1032, "symmetry": "B3u (∥ a)", "relative_intensity": 33, "raman_active": false, "kinetic_energy": "O 72%, P 28%", "motion": "stretches P–O antisymmetrically"}, {"frequency_cm-1": 1062, "symmetry": "B2g", "relative_intensity": null, "raman_active": true, "kinetic_energy": "O 63%, P 37%", "motion": "stretches P–O antisymmetrically"}, {"frequency_cm-1": 1083, "symmetry": "Ag", "relative_intensity": null, "raman_active": true, "kinetic_energy": "O 67%, P 33%", "motion": "stretches P–O antisymmetrically"}, {"frequency_cm-1": 1090, "symmetry": "B2g", "relative_intensity": null, "raman_active": true, "kinetic_energy": "O 66%, P 34%", "motion": "stretches P–O antisymmetrically"}, {"frequency_cm-1": 1120, "symmetry": "B3u (∥ a)", "relative_intensity": 30, "raman_active": false, "kinetic_energy": "O 66%, P 33%", "motion": "stretches P–O antisymmetrically"}, {"frequency_cm-1": 1120, "symmetry": "B1u (∥ c)", "relative_intensity": 47, "raman_active": false, "kinetic_energy": "O 66%, P 34%", "motion": "stretches P–O antisymmetrically"}]}, "structure": {"cell": {"a": 7.251, "b": 6.474, "c": 7.474}, "sites": [["Co", "4a", 0, 0, 0], ["Fe", "4c", 0.1486, 0.25, 0.2879], ["P", "4c", 0.3751, 0.25, 0.8625], ["O", "4c", 0.0489, 0.25, 0.5248], ["O", "4c", 0.201, 0.25, 0.9821], ["O", "4c", 0.4002, 0.25, 0.3527], ["O", "8d", 0.1299, 0.5587, 0.2398]], "relaxed_in": "r²SCAN+U (U = 2.3 eV on Co and 2.5 eV on Fe)", "starting_structure": "a measured one from the Crystallography Open Database"}, "ground_state": {"method": "r²SCAN+U", "program": "dft", "energy_above_hull_meV_per_atom": 0, "magnetic_order": "antiferromagnetic"}, "notes_on_the_results": {"notes": ["The Born charges, as means over directions and each element's atoms, are 2.22 for Co, 3.89 for Fe, 4.19 for P and −2.06 for O. A line's dipole needn't follow from the mean Born charges, since their principal values run from −3.55 to −1.10 for O."]}, "run_times": {"this_property": ["r²SCAN+U finite-difference Γ-point phonons with their ground state (32 atoms, 48 k-points, spin-polarised): 30 min on 16 vCPUs (AMD EPYC).", "r²SCAN+U single point with Berry-phase polarisation, 30 runs (32 atoms, 80 k-points, spin-polarised): 33 s to 1.9 min each on 16 vCPUs (AMD EPYC), summing to 38 min.", "HSE06 single point (32 atoms, 3×3×3 k-mesh, spin-polarised): 21 min on 16 vCPUs (AMD EPYC).", "HSE06 DFPT permittivity and Born charges with their ground state (32 atoms, 3×3×3 k-mesh, further k-points of its own for the field's response, spin-polarised): 13 min on 32 vCPUs (AMD EPYC).", "Together these used 30 vCPU-hours."]}}